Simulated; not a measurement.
{"title": "Y dissolved in hexagonal VN", "series": ["Guests in hexagonal VN, on the V site", "Y in conducting nitrides, on a metal's site"], "method": "Plane-wave PAW DFT in our DFT code, in a neutral periodic cell of the ideal crystal, of fixed size, at 0 K, with no zero-point energy or spin–orbit coupling. The learned potential PET-OMat-S 1.0 proposed starting structures, and gives none of the values. r²SCAN relaxed them with quicker settings: a 2×2×2 k-mesh, a smearing of 0.2 eV, coarser grids, larger cores for a host's late metals, and plane waves that fade out around 390 eV. r²SCAN's energies are single points at those structures, on a 6×6×6 mesh (interpolated from a coarser one) with that cutoff at 510 eV and a search for lower electronic and magnetic states, and are extrapolated from a smearing of 0.1 eV to none. PBEsol, RPBE and optB86b-vdW gave single points on the coarse mesh, with spin only where r²SCAN has moments and with those structures stretched to each one's own lattice, and take r²SCAN's correction for the mesh.", "definitions": "A solution energy is that of putting one guest atom in the crystal, and is positive where that costs energy. The guest comes from hexagonal close-packed Y. A removed host atom goes to a reservoir at either of two limits. Each is where the host meets that pure element (body-centred cubic V; N₂ gas) or, if that comes first, where the other element's vacancies cost nothing. Each method has its own limits, which are named as in r²SCAN. These are outer bounds, which ignore antisites, the host's other compounds and any that the guest would form. A relaxation volume is by how much the defect would swell the crystal at a fixed shape (which the bulk modulus also assumes), from the cell's pressure. The strain energy is roughly what that swelling would take off the solution energy, and hasn't been taken off. A route's highest saddle includes the making of any vacancy, and so is its activation energy in equilibrium, along its easiest direction. Routes and sites that aren't listed aren't compared, and may be lower.", "known_errors": "These solution energies haven't been checked against measurements. In compounds, activation energies were on average 51% off the measured ones, and 9 of 10 were too high. That misses our mark for the values. In tests, a final mesh 1.6 times as dense moved 9 solution energies by 0.03 eV on average (0.9% of their size, and 0.06 eV at most). Cells of twice the size moved 15 solution energies by 0.05 eV on average (1.4% of their size, and 0.19 eV at most). VASP in our DFT code's place moved 9 solution energies by 0.01 eV on average (0.3% of their size, and 0.03 eV at most).", "doubts": ["Some of these results are doubtful; see the notes after them."], "host": {"name": "hexagonal VN", "structure": "WC type", "space_group": "P-6m2 (187)", "r²SCAN lattice constants, Å": [2.728, 2.728, 2.633], "r²SCAN bulk modulus, GPa": 359, "supercell": "128 sites, at least 10.53 Å from their images", "formation energy, eV per atom": {"r²SCAN": -1.35, "PBEsol": -1.38, "RPBE": -0.97, "optB86b-vdW": -1.37}, "r²SCAN mean Bader charges, e": {"V": 1.49, "N": -1.49}, "r²SCAN chemical potentials, in eV from the pure elements'": {"V-rich": {"V": 0.0, "N": -2.71}, "N-rich": {"V": -2.71, "N": 0.0}}}, "sites": {"on the V site": {"solution energy, eV": {"against pure V": {"r²SCAN": 3.8, "PBEsol": 3.87, "RPBE": 3.52, "optB86b-vdW": 3.6}, "V-rich": {"r²SCAN": 3.8, "PBEsol": 3.87, "RPBE": 3.52, "optB86b-vdW": 3.6}, "N-rich": {"r²SCAN": 1.09, "PBEsol": 1.11, "RPBE": 1.58, "optB86b-vdW": 0.87}}, "agreement": "r²SCAN, PBEsol, RPBE and optB86b-vdW put its value against pure V from 3.52 to 3.87 eV, a spread of 9% of r²SCAN's value.", "in r²SCAN": {"guest's nearest atoms' distances, Å": {"N": [2.2, 2.2, 2.2, 2.2, 2.2, 2.2], "V": [2.69, 2.69, 2.8, 2.8, 2.8, 2.8, 2.8, 2.8]}, "guest's Bader charge, e": 1.67, "guest's Bader volume, Å³": 10.4, "guest's moment, μB": 0.15, "relaxation volume, Å³": 11.5, "those distances in the perfect crystal, Å": {"N": [2.05, 2.05, 2.05, 2.05, 2.05, 2.05], "V": [2.63, 2.63]}, "guest's distance from the site, Å": 0.0, "largest move of a host atom, Å": 0.15, "strain energy of the fixed cell, eV": 0.14, "atoms around the guest (x y z from it, Å)": "N 0.00 1.68 -1.42; N 1.46 -0.84 1.42; N -1.46 -0.84 1.42; N 1.46 -0.84 -1.42; N 0.00 1.68 1.42; N -1.46 -0.84 -1.42; V 0.00 0.00 2.68; V 0.00 0.00 -2.69; V 2.80 -0.01 0.00; V 1.39 2.43 0.00; V -1.41 -2.42 0.00; V -1.39 2.43 0.00; V 1.41 -2.42 0.00; V -2.80 -0.01 0.00; N 2.73 1.58 -1.31; N 0.00 -3.15 -1.31; N -2.73 1.58 -1.31; N 0.00 -3.15 1.31; N 2.73 1.58 1.31; N -2.73 1.58 1.31"}}}, "compared": {"V-rich": {"each route's highest saddle over the guest on its lowest site, eV": {"by V vacancies": {"r²SCAN": 6.14, "PBEsol": 6.52, "RPBE": 5.53, "optB86b-vdW": 6.32}}}, "N-rich": {"each route's highest saddle over the guest on its lowest site, eV": {"by V vacancies": {"r²SCAN": 3.43, "PBEsol": 3.77, "RPBE": 3.58, "optB86b-vdW": 3.59}}}}, "notes_on_the_results": {"doubts": ["The final run for the guest on the V site fell 0.12 eV into another electronic or magnetic state, and the atoms weren't relaxed again.", "The route by V vacancies has doubts, which its own record lists."]}, "run_times": ["r²SCAN relaxation of the perfect supercell, in our DFT code (128 atoms): 50 s on 16 vCPUs (AMD EPYC).", "r²SCAN single points at the full cutoff, on the fine mesh with a search for lower electronic states, and on the coarse mesh, in our DFT code (128 atoms): 379 s on 32 vCPUs (AMD EPYC).", "single points in PBEsol, RPBE, optB86b-vdW, in our DFT code (128 atoms): 97 s on 8 vCPUs (AMD EPYC).", "relaxations of a reference crystal or molecule in each functional, in our DFT code, 8 runs (1 to 2 atoms): 8 to 26 s each on 8 vCPUs (AMD EPYC).", "a search for single sites' forms with the learned potential PET-OMat-S 1.0, which only proposes structures (128 atoms): 53 s on 4 vCPUs (Intel Xeon).", "r²SCAN relaxations of one site, in our DFT code (128 atoms): 81 s on 8 vCPUs (AMD EPYC 9755).", "r²SCAN single points at the full cutoff, on the fine mesh with a search for lower electronic states, and on the coarse mesh, in our DFT code (128 atoms): 62 s on one H100.", "single points in PBEsol, RPBE, optB86b-vdW, in our DFT code (128 atoms): 28 s on one H100."]}